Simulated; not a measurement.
{"formula": "Cs2In2Br5", "space_group": "Ima2", "property": "relaxed structure and formation energy", "method": {"name": "r²SCAN+rVV10", "program": "dft"}, "notes": ["The hull is built from a list of measured and predicted phases of these elements, in the same method. Most of those were relaxed by a learned potential and then loosely by DFT, which in a few left the potential's cell as it was.", "The states at the Fermi level are averaged over about 0.1 eV.", "A label such as In1 counts that element's sites, in the structure's order.", "The formation energy is relative to bcc Cs, fcc In and solid Br₂.", "Our list of phases has no other structure of this formula, so none was compared."], "caution": "Some of these results are doubtful; see the notes after them.", "structure": {"cell": {"a": 23.971, "b": 7.805, "c": 7.806}, "sites": [["Cs", "8c", 0.1122, -0.0088, 0], ["In", "4a", 0, 0, 0.5019], ["In", "4b", 0.25, 0.4975, -0.0108], ["Br", "4b", 0.25, 0.6547, 0.3341], ["Br", "8c", -0.0005, 0.75, 0.252], ["Br", "8c", 0.1208, 0.0018, 0.5007]], "relaxed_in": "r²SCAN+rVV10", "before_relaxation": {"source": "a calculated one from the Alexandria database", "space_group": "Ima2", "cell": {"a": 24.399, "b": 8.119, "c": 8.032}, "sites": [["Cs", "8c", 0.1079, 0.0021, 0], ["In", "4a", 0, 0, 0.4999], ["In", "4b", 0.25, 0.5331, 0.0277], ["Br", "4b", 0.25, 0.617, 0.4001], ["Br", "8c", 0.0022, 0.7497, 0.2502], ["Br", "8c", 0.1209, 0.0131, 0.4992]]}}, "values": {"formation_energy_eV_per_atom": -1.361, "energy_above_hull_meV_per_atom": 66, "cohesive_energy_eV_per_atom": 2.95, "band_gap_eV": 0.0, "states_at_fermi_level_per_eV_per_atom": 0.09, "unenhanced_sommerfeld_coefficient_mJ_per_K2_per_mol_of_atoms": 0.21, "density_g_per_cm3": 4.07, "volume_Å3_per_atom": 40.57, "magnetic_order": "none", "dimensions_of_bonding": 3, "is_polar": true, "nearest_neighbours_Å": {"In–Br": 2.76, "Cs–Br": 3.73}, "neighbours": {"Cs": "9 Br at 3.73 to 3.96 Å", "In1": "6 Br (4 at 2.76 and 2 at 2.90 Å) [InBr₆ octahedron]", "In2": "4 Br (1 at 2.96, 1 at 2.97 and 2 at 3.10 Å) [InBr₄, with angles of 88, 90, 91 and 177°]", "Br1": "2 In at 2.96 and 2.97 Å (139° apart) and 2 Cs at 3.73 Å", "Br2": "2 In at 2.76 Å (180° apart) and 4 Cs at 3.82 to 3.89 Å", "Br3": "2 In at 2.90 and 3.10 Å (179° apart) and 4 Cs at 3.85 to 3.96 Å"}, "lowest_mixture_of_other_formulas": [{"formula": "Cs3In2Br9", "space_group": "P6_3/mmc", "share_of_atoms": 0.518, "formation_energy_eV_per_atom": -1.537, "structure_is_from": "Alexandria"}, {"formula": "Cs3InBr6", "space_group": "P4_2/m", "share_of_atoms": 0.37, "formation_energy_eV_per_atom": -1.702, "structure_is_by_analogy": true}, {"formula": "In", "share_of_atoms": 0.111}], "energy_above_that_mixture_meV_per_atom": 66}, "notes_on_the_results": {"notes": ["DFT reaches this structure both by itself and after a learned potential has taken the relaxation's first steps. No distortion of lower symmetry was looked for, except any that an order of spins or orbitals brings, so the crystal may be unstable against one.", "The crystal's relaxation moved far from the starting structure.", "Through its 6 Br, In1 shares corners with 6 In (In–Br–In 179 to 180°). Through its 4 Br, In2 shares corners with 4 In (In–Br–In 139 to 179°). That count leaves out Cs.", "No moments survive from a start with parallel spins.", "Its electrons could fill whole bands, but these overlap the next by at least 0.77 eV."], "on_the_method": {"known_error": "On compounds with a large volume per atom in our tests, it missed measured formation enthalpies by 0.06 eV per atom and volumes by 1.7% on average. Its competing phases and elements may have used any of our builds. Put on one zero, their energies agreed within 0.13 meV per atom in nine of ten, but about one magnetic run in fifty ended in another state."}}, "run_times": {"relaxation_and_ground_state": ["The learned potential PET-MAD, first guess at the structure, which DFT may not use (18 atoms): 12 s on 4 vCPUs (AMD EPYC).", "r²SCAN+rVV10 single point, 3 runs (18 atoms): from 18 s (24 k-points, light settings) to 40 s (15 k-points, spin-polarised) on 4 vCPUs (Intel Xeon), summing to 89 s.", "r²SCAN+rVV10 single point (18 atoms, 24 k-points, spin-polarised, light settings): 16 s on 16 vCPUs (Intel Xeon).", "r²SCAN+rVV10 relaxation, 4 runs (18 atoms): from 18 s (15 k-points, 7 steps) to 32 s (24 k-points, 9 steps) on 16 vCPUs (Intel Xeon), summing to 1.8 min.", "r²SCAN+rVV10 single point with band energies (18 atoms, 64 k-points, bands at 59 k-points): 78 s on 16 vCPUs (Intel Xeon).", "Together these used 60 vCPU-minutes."]}}